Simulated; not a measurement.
{"formula": "YZrIr", "space_group": "P-62m", "property": "electric field gradients and quadrupole couplings", "method": {"name": "r²SCAN", "program": "dft", "known_error": "These runs use's own PAW data, which differ from the ground state's."}, "notes": ["The gradients are for atoms at rest. Vzz is the tensor's principal value of largest size. A coupling is the size of eQVzz/h, for the isotope's tabulated quadrupole moment Q (Stone, IAEA, INDC(NDS)-0833, 2021). A site's number counts its element's sites in the structure's order.", "Spin–orbit coupling is left out, which can move the gradients at and beside Ir. In our tests it moved some heavy elements' by next to nothing, and Bi's in Bi₂Se₃ by over half."], "caution": "Some of these results are doubtful; see the notes after them.", "structure": {"cell": {"a": 7.039, "c": 4.655}, "sites": [["Y", "3f", 0.417, 0, 0], ["Zr", "3g", 0.7433, 0, 0.5], ["Ir", "1a", 0, 0, 0], ["Ir", "2d", "1/3", "2/3", 0.5]], "relaxed_in": "r²SCAN", "starting_structure": "a calculated one from the Alexandria database"}, "values": {"sites": {"Y": {"Vzz_1e21_V_per_m2": 3.16, "asymmetry": 0.27}, "Zr": {"Vzz_1e21_V_per_m2": -2.53, "asymmetry": 0.83, "isotope": "91Zr", "quadrupole_coupling_size_MHz": 10.8, "highest_NQR_line_MHz": 2.93}, "Ir1": {"Vzz_1e21_V_per_m2": -9.19, "asymmetry": 0.0, "Vzz_axis": "along c", "isotope": "191Ir", "quadrupole_coupling_size_MHz": 181, "highest_NQR_line_MHz": 90.6}, "Ir2": {"Vzz_1e21_V_per_m2": -25.4, "asymmetry": 0.0, "Vzz_axis": "along c", "isotope": "191Ir", "quadrupole_coupling_size_MHz": 501, "highest_NQR_line_MHz": 250}}}, "ground_state": {"method": "r²SCAN", "program": "dft", "energy_above_hull_meV_per_atom": 71, "magnetic_order": "none"}, "notes_on_the_results": {"notes": ["By Löwdin's projections in the DFT code, Ir1's d orbitals hold 8.00 electrons, and dxy + dx²−y² − (dxz + dyz)/2 − dz² is +0.13, with z along the axis of Vzz; Ir2's d orbitals hold 8.04 electrons, and dxy + dx²−y² − (dxz + dyz)/2 − dz² is −0.01, with z along the axis of Vzz. These counts move charge from anions to cations, so they compare only between sites with like neighbours, and to about 0.03 electron. A positive imbalance makes Vzz more positive, but uneven p orbitals, which aren't counted, often outweigh it.", "The gradient at Ir1 and Ir2 is less sure than the known error says.", "At Y and Zr, a coarser mesh of k-points may change the gradient by up to a quarter, or by 0.04 × 10²¹ V/m² where it is small.", "Where the asymmetry is near 1, Vzz's sign and axis say little.", "The remaining notes are on the crystal's structure and ground state.", "The crystal lies 71 meV per atom above another structure of this formula, one built by analogy with a form of YIrSi, in space group Pnma."]}, "run_times": {"this_property": ["r²SCAN single point with electric field gradients (9 atoms, 2,592 k-points): 2.9 min on 4 vCPUs (Intel Xeon).", "r²SCAN single point with electric field gradients on a coarser k-mesh as a check (9 atoms, 1,134 k-points): 48 s on 4 vCPUs (Intel Xeon).", "r²SCAN single point (9 atoms, 539 k-points): 34 s on 4 vCPUs (Intel Xeon).", "Together these used 17 vCPU-minutes."]}}